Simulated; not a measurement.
{"formula": "Li2In2GeSe6", "space_group": "Cc", "property": "relaxed structure and ground state", "method": {"name": "vdW-DF-cx", "program": "VASP 6.6.1", "in_general": "The crystal is relaxed with density functional theory in VASP, a plane-wave PAW code, using vdW-DF-cx, a nonlocal van der Waals functional, with spin. DFT starts from a learned potential's guess (PET-MAD or PET-OMat) where that lies near the starting structure, and from the starting structure too where the guess goes far. A few collinear magnetic orders are tried wherever a moment survives, and the relaxation keeps the starting symmetry unless such an order lowers it. All this is at 0 K, for perfectly ordered crystals, without zero-point energy, spin–orbit coupling or a Hubbard U. VASP gives the energies, forces and stresses, and our own optimiser moves the atoms and the cell, with the stress corrected for the finite cutoff."}, "structure": {"cell": {"a": 12.698, "b": 7.438, "c": 12.678, "beta": 110.22}, "sites": [["Li", "4a", 0, 0.1, 0], ["Li", "4a", 0.2154, 0.3022, 0.6724], ["In", "4a", 0.0284, 0.4041, 0.3186], ["In", "4a", 0.3476, 0.0706, 0.0145], ["Ge", "4a", 0.2793, 0.2329, 0.2551], ["Se", "4a", 0.0228, 0.2545, 0.503], ["Se", "4a", 0.1963, 0.2682, 0.0595], ["Se", "4a", 0.2039, 0.9753, 0.3082], ["Se", "4a", 0.2387, 0.4852, 0.3471], ["Se", "4a", 0.3999, 0.2334, 0.6265], ["Se", "4a", 0.4752, 0.2494, 0.3023]], "relaxed_in": "vdW-DF-cx", "starting_structure": "a measured one from the Crystallography Open Database", "before_relaxation": {"space_group": "Cc", "cell": {"a": 12.723, "b": 7.453, "c": 12.67, "beta": 109.83}, "sites": [["Li", "4a", 0, 0.099, 0], ["Li", "4a", 0.2073, 0.306, 0.6514], ["In", "4a", 0.0189, 0.4084, 0.3067], ["In", "4a", 0.3421, 0.0711, 0.0029], ["Ge", "4a", 0.2721, 0.2323, 0.2472], ["Se", "4a", 0.0131, 0.2558, 0.4877], ["Se", "4a", 0.1963, 0.264, 0.0536], ["Se", "4a", 0.1995, 0.9772, 0.3009], ["Se", "4a", 0.2247, 0.4853, 0.3295], ["Se", "4a", 0.3947, 0.2253, 0.6164], ["Se", "4a", 0.4654, 0.248, 0.299]]}}, "values": {"volume_Å3_per_atom": 25.54, "density_g_per_cm3": 4.67, "formation_energy_eV_per_atom": -0.664, "band_gap_eV": 1.16, "least_direct_gap_eV": 1.16, "magnetic_order": "none"}, "measured": ["Measured at an unlisted temperature: a = 12.723 Å, b = 7.453 Å, c = 12.670 Å and β = 109.83° (Yin et al., Inorganic Chemistry, 2012; COD 4329226). The relaxed volume is 0.6% smaller. In the measured cell, the relaxed fractional coordinates put every atom within 0.14 Å of its measured place."], "notes_on_the_results": {"notes": ["Relaxed Li₂In₂GeSe₆: space group Cc, 22 atoms in the primitive cell, 25.54 Å³ per atom, 4.67 g/cm³", "Neighbours: Li1 has 5 Se (4 at 2.65 to 2.67 and 1 at 3.27 Å) [distorted LiSe₅ trigonal bipyramid]. Li2 has 4 Se (2 at 2.65, 1 at 2.66 and 1 at 2.72 Å) [LiSe₄, with angles of 87 to 124°]. In1 and In2 have 4 Se at 2.61 to 2.65 Å [InSe₄, with angles of 89 to 119°]. Ge has 4 Se (1 at 2.34, 2 at 2.35 and 1 at 2.36 Å) [GeSe₄ tetrahedron, angles 103 to 118°]. Se1 and Se5 have 2 In at 2.61 to 2.63 Å and 2 Li at 2.65 to 2.67 Å. Se2, Se3 and Se6 have 1 Ge at 2.34 to 2.35 Å, 1 In at 2.63 to 2.65 Å and 1 Li at 2.65 to 2.72 Å. Se4 has 1 Ge at 2.36 Å, 1 In at 2.64 Å and 2 Li at 2.65 and 3.27 Å. The shortest Li–Ge distance is 3.61 Å, In–Ge 3.65 Å and In–In 3.93 Å.", "DFT ends in this structure both from the starting structure and from a learned potential's guess.", "Formation energy: −0.664 eV per atom, from bcc Li (space group Im-3m), tetragonal In (space group I4/mmm), Ge (space group Fd-3m) and trigonal Se (space group P3_121).", "Magnetism: no moments survive from a start with parallel spins.", "Band gap (vdW-DF-cx): 1.16 eV, direct, at Γ."]}, "run_times": {"this_calculation": ["The learned potential PET-MAD, first guess at the structure, which DFT may not use (22 atoms): 12 s on 4 vCPUs (AMD EPYC).", "VASP, vdW-DF-cx single point, 3 runs (22 atoms): from 2.1 min (32 k-points) to 2.3 min (15 k-points, spin-polarised, light settings) on 32 vCPUs (AMD EPYC), summing to 6.7 min.", "The learned potential PET-OMat, finite-difference Hessian to precondition DFT's relaxation, 2 runs (22 atoms): 16 to 17 s each on 4 vCPUs (AMD EPYC).", "VASP, vdW-DF-cx relaxation, 2 runs (22 atoms): 4.2 min (9 k-points, 5 steps) and 5.4 min (15 k-points, 4 steps) on 32 vCPUs (Intel Xeon).", "VASP, vdW-DF-cx single point with band energies (22 atoms, 18 k-points, bands at 74 k-points): 6.6 min on 32 vCPUs (AMD EPYC).", "Together these used 12 vCPU-hours."]}}